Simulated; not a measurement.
{"what": "Modifying a surface, as before an etch: added HF, on a rearranged form of hydroxylated tetragonal SrTiO₃(001), SrO-ended, with OH that bridge two Sr and lattice OH", "coverage": "2 HF molecules in the cell, which is 1.7 per nm², or 1/2 for each (1×1) cell of the unreconstructed face (a tetragonal cell, with twice the cubic one's area)", "series": "The coverage changes, through 1, 2, 4, 6 and 8 in the cell.", "method": "Plane-wave PAW DFT in our DFT code, with a smooth cutoff centred on 570 eV, a Γ-centred 2×2 mesh, a dipole correction, and Gaussian smearing of 0.02 eV, extrapolated to zero. Slabs and gases were relaxed in r²SCAN+rVV10. RPBE, rev-vdW-DF2 and HSE06 are single points on the r²SCAN+rVV10 structures and lattice, and of those only rev-vdW-DF2 has dispersion. The cell keeps the untreated lattice, so a modified layer can be strained. Energies have no zero-point, thermal or spin–orbit terms, and none is a barrier. Each slab's energy had a search for lower electronic states, spin-polarised ones included (a lighter one in HSE06). Each gas is the lowest of a few shapes, in each functional's own lowest spin, which needn't be the measured ground state.", "starting_surface": "Sr₂₄Ti₁₆H₁₆O₆₄, over 121.1 Å². The slab was cut from the bulk crystal, with 5 planes, of which the lowest 2 are held. Water was split on it, at places that were sought with the learned potential PET-MAD and ranked in r²SCAN+rVV10. Its back has the same ending, which is held too. This slab is the plain cut of the crystal's low-temperature form, and leaves out any reconstruction of the real face. Its octahedra have turned to tilt mainly about an axis in the plane, unlike the bare slab's. Its indices are the cubic cell's. All that, and any count in its name, describes the surface as it was first made. A further search with nothing added, on learned potentials and then in DFT, found a rearranged form, which is the start here. Its energy against the first, in eV a cell, is -0.54 in r²SCAN+rVV10, -0.67 in RPBE and -0.52 in rev-vdW-DF2. Back bonds broken: none. New ones: none. A real surface needn't have this form.", "search": "Basin hopping with short anneals, on the learned potentials PET-MAD-XS and PET-MAD-S (1.6), which have no spin, tried 5,116 structures, with the added atoms on the surface, in its bonds and beneath it. From the lowest, 200 more were tried on another learned potential. The lowest from a search that began on the surface as it was first made was a start and a candidate too. The lowest structures with other added elements were also tried here, first on a learned potential. The surface's own atoms could move, but none was added or lost. A structure didn't count if a molecule had come off (but for a hydride that hydrogen bonds hold), if two like added atoms had bonded, if one lay among the held atoms, or if it stood over 6 Å above the starting top. DFT calculated 19 of them and relaxed 14, with PET-MAD-S choosing the optimiser's steps. The lowest in this cell needn't be the real surface's form, nor one that it can reach.", "known_errors": "This surface's values haven't been checked against measurements. On elemental metals, r²SCAN+rVV10 overbound 14 measured adatoms by a mean 12% of their bonds (0.41 eV), and RPBE erred by 5%. Against nine measured enthalpies of reactions among main-group gases, the bare electronic energies were off by a mean 2% (0.16 eV) in r²SCAN+rVV10, 8% in RPBE, 5% in rev-vdW-DF2 and 2% in HSE06. Against four of tungsten's fluorides, which also lack spin–orbit coupling, r²SCAN+rVV10 overbound by a mean 7% (0.9 eV). Removal energies haven't been checked against measurements, and aren't etch rates. They can jump by several eV between coverages, with how well the hole heals. Of about 1,600 whose remaining atoms another calculation also reached, a fifth were over 10% lower with the rest in its lowest known form. RPBE's removal energies can be far below the others'. In one test each on Si, TiN and HfO₂, relaxing the slabs in RPBE at its own volume raised them by 1, 5 and 19% (up to 0.65 eV), which closed under a fifth of that difference. A second search, twice as hard and from another seed, ended over 0.05 eV a cell above or below the first in 3 of 78 plain overlayers, and in 33 of 76 rebuilt layers. Those 33 differed by a median 3% of the mean reaction energy (0.04 eV), and four by over 10%. On the same structures and one k-point, VASP differed from our DFT code by a mean 0.7% in both 173 reaction energies (0.01 eV) and 100 removal energies (0.03 eV).", "lowest_structure_in_r²SCAN+rVV10": "The added atoms lie on the surface, and break none of its back bonds. Still whole: 0 of the 2 HF. New bonds among the surface's own atoms: 1 Sr–O. Formed, and still on the surface: 1 H₂O (1 bonded to an atom of the surface).", "reaction_energies_eV (negative is downhill)": [{"reaction": "HF(g) → HF(surface, split or whole)", "mean_from_the_starting_surface": {"r²SCAN+rVV10": -1.84, "RPBE": -1.29, "rev-vdW-DF2": -1.66, "HSE06": -1.58}, "methods_on_its_sign": "they agree", "mean_from_1_to_2_in_the_cell": {"r²SCAN+rVV10": -1.89, "RPBE": -1.27, "rev-vdW-DF2": -1.7, "HSE06": -1.63}}], "taking_off_an_atom": {"about": "The energy to take one atom of the surface into the gas, alone or with ligands from within 5 Å. PET-MAD-S ranked up to 12 unlike atoms that have enough within that reach, mostly with only their own and the nearest others, and DFT relaxed what the easiest of those left behind. That had no further search, so each value is an upper bound on its reaction's energy in this cell. A lone atom was taken from a modified site. Bonds and moves are net changes, since a like atom can drop into the hole. Only these products were tried.", "from_this_surface": [{"leaves_as": "SrF₂(g)", "its_unpaired_electrons_in_r²SCAN+rVV10": 0, "energy_eV": {"r²SCAN+rVV10": 4.67, "RPBE": 2.9, "rev-vdW-DF2": 4.19, "HSE06": 3.82}, "methods_on_the_sign": "they agree", "bonds_cut": {"Sr–O": 6, "Sr–F": 4}, "net_bonds_gained_by_the_rest": {"Sr–O": 3, "Sr–H": 1}, "its_ligands": "It had none of its 2 ligands, and took 2 from other atoms.", "atoms_tried": 5, "largest_move_of_the_rest_Å": 2.13}, {"leaves_as": "H₂O(g)", "its_unpaired_electrons_in_r²SCAN+rVV10": 0, "energy_eV": {"r²SCAN+rVV10": 1.23, "RPBE": 0.59, "rev-vdW-DF2": 1.09, "HSE06": 0.97}, "methods_on_the_sign": "they agree", "bonds_cut": {"Sr–O": 2, "O–H": 1}, "its_ligands": "It had 1 of its 2 ligands, and took 1 from other atoms.", "atoms_tried": 12, "largest_move_of_the_rest_Å": 0.46}]}, "the_modified_layer": {"about": "All in r²SCAN+rVV10, as means over each group. For the surface's own atoms, two numbers are the values before and after the modification. Bonds are judged by distance. A back bond joins two of the starting surface's atoms, other than H and terminal groups, and counts as broken once it's 25% longer or another atom has gone into it. ICOHP (more negative for a stronger covalent bond, and not a bond energy) and the bond order ICOBI come from our DFT code's own, still provisional projection, and compare only between bonds of the same elements. Bader's charges are left out where their basins are in doubt. Löwdin's depend on the projection, and show only trends. An H on an anion can lie near enough to Sr to count as bonded to it, here and in the removals, which is only a contact.", "added_atoms": [{"atoms": "2 F, bonded to 2 Sr", "height_over_those_Å": 1.56, "Bader_charge_e": -0.84, "Löwdin_charge_e": -0.74, "F–Sr": {"length_Å": 2.443, "range_Å": [2.4, 2.5], "ICOHP_eV": -0.96, "ICOBI": 0.11}}, {"atoms": "2 H, bonded to 1 O", "height_over_those_Å": 0.36, "Bader_charge_e": 0.63, "Löwdin_charge_e": 0.37, "H–O": {"length_Å": 0.998, "ICOHP_eV": -9.07, "ICOBI": 0.69}}], "lowest_and_highest_added_atom_over_the_starting_top_Å": [-1.79, -0.51], "mean_distance_to_the_nearest_like_added_atom_Å": {"F": 3.64, "H": 4.67}, "the_surface's_atoms": [{"atoms": "2 O, bonded to 1 H of the added atoms", "rise_Å": 0.27, "Bader_charge_e": [-1.31, -1.33], "change_of_Löwdin_charge_e": 0.11, "back_bonds_an_atom": {"before": 2.5, "kept": 2.5}, "kept_back_bonds": {"to": "Sr, Ti", "length_Å": [2.405, 2.563], "ICOHP_eV": [-2.16, -1.28], "ICOBI": [0.336, 0.165]}}, {"atoms": "2 Sr, bonded to 1 F of the added atoms", "rise_Å": 0.17, "Bader_charge_e": [1.63, 1.65], "change_of_Löwdin_charge_e": 0.01, "back_bonds_an_atom": {"before": 6.0, "kept": 6.0}, "kept_back_bonds": {"to": "O", "length_Å": [2.601, 2.698], "ICOHP_eV": [-0.78, -0.67], "ICOBI": [0.101, 0.085]}}, {"atoms": "1 Sr, bonded to 2 F of the added atoms", "rise_Å": 0.15, "Bader_charge_e": [1.63, 1.65], "change_of_Löwdin_charge_e": 0.01, "back_bonds_an_atom": {"before": 6.0, "kept": 6.0}, "kept_back_bonds": {"to": "O", "length_Å": [2.602, 2.748], "ICOHP_eV": [-0.78, -0.59], "ICOBI": [0.101, 0.071]}}], "broken_back_bonds_in_the_cell": 0}, "levels_eV": {"about": "The edges are the highest filled and lowest empty levels on the mesh, from the vacuum over the top face. The whole slab's are often states of its untreated back, so the upper half's take only levels with a third or more of their weight above about the starting slab's middle, and can jump by 1 eV or more as a level crosses that share. They are a thin slab's, which may be surface states, and aren't the bulk's ionisation energy or electron affinity.", "edges": {"r²SCAN+rVV10": {"before": {"whole_slab": [-4.96, -2.39], "upper_half": [-4.97, -2.39]}, "after": {"whole_slab": [-5.6, -3.11], "upper_half": [-5.6, -3.0]}}, "HSE06": {"before": {"whole_slab": [-5.65, -1.96], "upper_half": [-5.66, -1.96]}, "after": {"whole_slab": [-6.32, -2.69], "upper_half": [-6.32, -2.58]}}}, "rise_of_the_vacuum_level_over_the_held_atoms'_potential": {"r²SCAN+rVV10": 0.74, "RPBE": 0.71, "rev-vdW-DF2": 0.71, "HSE06": 0.75}}, "other_structures": {"others_that_r²SCAN+rVV10_relaxed_to_within_0.01_to_0.2_eV_a_cell": 5, "some_with_other_sites_or_bonds (which needn't be the next lowest)": [{"r²SCAN+rVV10_energy_above_this_one_eV_a_cell": 0.11, "added_atoms": "2 F bonded to 2 Sr; 2 H bonded to 1 O. Broken bonds of the surface's own: 2. New ones: 2."}]}, "structure": {"about": "Relaxed in r²SCAN+rVV10, in Cartesian Å, and without its 68 deepest atoms.", "cell": [[11.005, 0.0, 0.0], [0.0, 11.005, 0.0], [0.0, 0.0, 32.0]], "added": ["H 7.25 3.20 14.38", "F 6.85 1.67 14.15", "F 4.36 4.32 13.91", "H 0.26 5.22 13.10"], "others": ["H 7.09 9.35 14.93", "H 1.03 9.85 14.89", "H 1.40 4.20 14.76", "H 6.31 4.39 14.73", "O 7.17 4.20 14.34", "O 7.10 9.29 13.97", "O 1.08 9.83 13.94", "O 1.27 4.17 13.81", "H 2.54 2.95 13.16", "H 0.11 10.79 13.14", "H 8.07 8.42 13.14", "H 5.28 5.33 13.12", "Sr 7.98 0.21 12.63", "O 2.85 2.34 12.47", "Sr 5.42 2.65 12.46", "O 10.76 5.74 12.42", "O 5.61 5.92 12.41", "O 10.62 0.25 12.40", "O 8.54 7.96 12.37", "Sr 2.73 10.86 12.37", "Sr 2.85 5.53 12.34", "Sr 5.52 8.39 12.32", "Sr 8.20 5.45 12.31", "O 2.98 8.11 12.29", "Sr 0.02 8.27 12.27", "O 5.23 0.06 12.27", "O 8.54 2.74 12.25", "Sr 11.00 2.72 12.23", "O 1.42 4.17 10.70", "O 6.95 9.65 10.65", "O 1.40 9.68 10.63", "O 4.16 4.13 10.61", "O 6.90 4.16 10.57", "Ti 8.25 2.74 10.49", "Ti 2.77 8.23 10.49", "Ti 5.45 0.03 10.48", "O 6.86 1.39 10.45", "O 1.35 1.41 10.40", "O 1.36 6.90 10.39", "O 9.70 9.56 10.36", "O 6.88 6.90 10.35", "Ti 10.98 5.51 10.35", "Ti 2.72 2.75 10.35", "Ti 8.23 8.29 10.34", "Ti 5.52 5.50 10.33", "Ti 10.95 11.00 10.32", "O 9.70 4.12 10.30", "O 4.16 9.60 10.28", "O 9.64 6.83 10.20", "O 4.10 1.40 10.19", "O 4.12 6.84 10.17", "O 9.62 1.35 10.14"]}, "run_times": ["r²SCAN+rVV10 relaxation of the starting surface in our DFT code, with other functionals' single points, 2 runs (120 atoms): 995 to 2,414 s each on 16 vCPUs (Intel Xeon).", "r²SCAN+rVV10 relaxations of a gas in our DFT code, with other functionals' single points, 3 runs (2 to 3 atoms): 457 to 1,851 s each on 8 vCPUs (AMD EPYC, Intel Xeon).", "relaxations with the treatment undone, on the learned potential PET-MAD-S (1.6): 87 s on 16 vCPUs (AMD EPYC).", "HSE06 single points in our DFT code, from r²SCAN+rVV10's states, 2 runs (120 to 124 atoms): 66 to 116 s each on one H100.", "basin hopping on the learned potentials PET-MAD-XS and PET-MAD-S (1.6), 3 runs (124 atoms): 1,302 to 1,923 s each on 16 vCPUs (AMD EPYC, Intel Xeon).", "random changes to structures, with no calculation: 7 s on 4 vCPUs (AMD EPYC).", "relaxations with a learned potential, and not DFT, 2 runs (124 atoms): 1 to 45 s each on one shared H100.", "r²SCAN+rVV10 relaxations of a coverage's candidates in our DFT code, with other functionals' single points (124 atoms): 6,180 s on 16 vCPUs (Intel Xeon).", "r²SCAN+rVV10 relaxations of the surfaces that products leave behind, in our DFT code, with other functionals' single points (121 atoms): 4,862 s on 16 vCPUs (Intel Xeon)."]}